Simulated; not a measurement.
{"material": "Ir(001) on MoSi-ended Mo₃Si(001) (A15 structure)", "family": "metal films on ceramics with which they would react", "design": {"metal": "Ir(001)", "substrate": "Mo3Si(001):MoSi"}, "interface": "Ir(001) on MoSi-ended Mo₃Si(001) (A15 structure)", "metal_structure": "fcc", "model": "A clean film on a clean face, at 0 K. It is strained to a common cell with at least six of its atoms to a layer, and never to a smaller one or a multiple of that, even where the two lattices match, so it usually meets the face at many different sites. The work of adhesion is the work to part them, or twice the metal's surface energy if that is less. The contact angle follows from it by the Young–Dupré equation.", "method": "r²SCAN+rVV10 with PAW at 450 eV, in the DFT code. The learned potential PET-MAD searched for the face's reconstruction and the film's placing, and DFT relaxed the lowest that it found, with the ceramic's lower half held and the film's outer layers rigid. There is no dipole correction. Each material's crystal and surface energy, and an insulator's band edges, were calculated once beforehand, and aren't among this design's timed runs.", "check_against_measurements": {"summary": "This method failed its check. On 45 pairs that would react, changes in the work of adhesion were 1.3 J/m² from those of liquid drops, mostly read at second hand, where 0.45 was allowed and predicting none gives 0.94. Under half of the large changes had the right sign. The drops' works were divided by 0.78, for temperature. A real drop lies on the products of its reaction, while this film lies on the unreacted crystal. The angle was not scored, and the height and any barrier are unchecked.", "properties": {}}, "warnings": ["This face's ending names its highest atoms, or an ionic crystal's highest cation, which needn't make up its whole outer plane."], "work_of_adhesion_J_per_m2": 5.41, "work_to_part_J_per_m2": 5.41, "work_to_part_before_sides_relax_J_per_m2": 6.05, "work_to_part_by_PET_MAD_J_per_m2": 4.51, "given_back_as_sides_relax_J_per_m2": {"film": 0.43, "ceramic": 0.21}, "contact_angle_degrees": 58, "metal_surface_energy_J_per_m2": 3.55, "ceramic_surface_energy_mean_of_both_faces_J_per_m2": 3.13, "first_layer_above_highest_ceramic_atom_angstrom": 1.97, "first_layer_to_nearest_ceramic_atom": {"Ir–Mo": {"least_angstrom": 2.46, "mean_angstrom": 2.67, "film_atoms": 13, "film_atoms_near_the_least": 10, "near_means_within_angstrom": 0.35}, "Ir–Si": {"least_angstrom": 2.31, "mean_angstrom": 2.81, "film_atoms": 13, "film_atoms_near_the_least": 5, "near_means_within_angstrom": 0.35}}, "in_the_top_angstrom_of_a_cell_of_the_bare_face": "1 Si and 2 Mo", "area_angstrom2": 95.0, "film_principal_strains": [-0.0028, -0.0028], "angle_as_laid_between_film_shortest_in_plane_bond_and_face_shortest_repeat_degrees": 33.7, "k_mesh": [3, 3, 1], "crystals": ["Mo₃Si is indexed in Pm-3n, with a = 4.874 Å, as DFT relaxed it. It started from the Crystallography Open Database's entry 1539541, which PET-MAD relaxed first."], "structure_relaxed_by_PET_MAD": {"cell_angstrom": [[9.748, 0.0, 0.0], [0.0, 9.748, 0.0], [0.0, 0.0, 27.221]], "elements": ["Mo", "Mo", "Mo", "Mo", "Mo", "Mo", "Mo", "Mo", "Si", "Si", "Si", "Si", "Mo", "Mo", "Mo", "Mo", "Mo", "Mo", "Mo", "Mo", "Mo", "Mo", "Mo", "Mo", "Si", "Si", "Si", "Si", "Mo", "Mo", "Mo", "Mo", "Mo", "Mo", "Mo", "Mo", "Mo", "Mo", "Mo", "Mo", "Si", "Si", "Si", "Si", "Mo", "Mo", "Mo", "Mo", "Mo", "Mo", "Mo", "Mo", "Mo", "Mo", "Mo", "Mo", "Si", "Si", "Si", "Si", "Mo", "Mo", "Mo", "Mo", "Ir", "Ir", "Ir", "Ir", "Ir", "Ir", "Ir", "Ir", "Ir", "Ir", "Ir", "Ir", "Ir", "Ir", "Ir", "Ir", "Ir", "Ir", "Ir", "Ir", "Ir", "Ir", "Ir", "Ir", "Ir", "Ir", "Ir", "Ir", "Ir", "Ir", "Ir", "Ir", "Ir", "Ir", "Ir", "Ir", "Ir", "Ir", "Ir", "Ir", "Ir", "Ir", "Ir", "Ir", "Ir", "Ir", "Ir", "Ir", "Ir", "Ir", "Ir", "Ir"], "positions_angstrom": [[1.209, 0.075, 13.718], [1.184, 5.075, 13.789], [6.13, -0.179, 13.832], [6.108, 4.857, 13.799], [3.641, 9.934, 13.864], [3.65, 4.834, 13.823], [8.563, 9.67, 13.719], [8.534, 4.725, 13.721], [2.472, 7.47, 13.938], [2.252, 2.545, 13.833], [7.458, 7.226, 13.787], [7.3, 2.278, 13.85], [9.772, 7.338, 12.766], [9.714, 2.433, 12.798], [4.897, 7.311, 12.896], [4.857, 2.415, 12.874], [2.466, 6.12, 11.47], [2.442, 1.241, 11.418], [7.315, 6.062, 11.426], [7.285, 1.185, 11.437], [2.468, 8.556, 11.453], [2.428, 3.682, 11.45], [7.304, 8.501, 11.401], [7.279, 3.623, 11.432], [9.751, 0.005, 11.38], [9.758, 4.878, 11.407], [4.87, -0.002, 11.484], [4.871, 4.873, 11.464], [0.018, 7.31, 10.292], [-0.01, 2.438, 10.304], [4.878, 7.312, 10.352], [4.865, 2.432, 10.345], [1.218, 0.0, 9.016], [1.218, 4.874, 9.016], [6.093, 0.0, 9.016], [6.093, 4.874, 9.016], [3.656, 0.0, 9.016], [3.656, 4.874, 9.016], [8.53, 0.0, 9.016], [8.53, 4.874, 9.016], [2.437, 7.311, 9.016], [2.437, 2.437, 9.016], [7.311, 7.311, 9.016], [7.311, 2.437, 9.016], [9.748, 7.311, 7.788], [9.748, 2.437, 7.788], [4.874, 7.311, 7.788], [4.874, 2.437, 7.788], [2.437, 6.087, 6.641], [2.437, 1.213, 6.641], [7.311, 6.087, 6.641], [7.311, 1.213, 6.641], [2.437, 8.535, 6.641], [2.437, 3.661, 6.641], [7.311, 8.535, 6.641], [7.311, 3.661, 6.641], [9.748, 9.748, 6.46], [9.748, 4.874, 6.46], [4.874, 9.748, 6.46], [4.874, 4.874, 6.46], [0.002, 7.31, 5.5], [0.002, 2.436, 5.5], [4.876, 7.31, 5.5], [4.876, 2.436, 5.5], [12.471, 6.222, 15.954], [6.467, 6.974, 15.866], [4.244, 8.44, 15.884], [10.237, 7.793, 15.534], [7.938, 9.229, 16.07], [5.725, 10.791, 16.0], [3.538, 12.242, 15.744], [11.772, 9.986, 16.08], [9.5, 11.429, 15.715], [7.236, 13.056, 15.93], [4.963, 4.752, 16.1], [10.985, 13.681, 16.033], [8.78, 5.536, 16.048], [3.077, 4.324, 17.902], [6.883, 5.155, 17.904], [4.589, 6.597, 17.909], [10.624, 5.897, 17.867], [8.361, 7.387, 17.877], [6.064, 8.852, 17.878], [3.892, 10.39, 17.885], [12.114, 8.123, 17.876], [9.846, 9.605, 17.863], [7.613, 11.132, 17.859], [5.369, 12.655, 17.907], [11.353, 11.824, 17.882], [9.112, 13.347, 17.85], [12.484, 6.244, 19.804], [6.485, 6.994, 19.804], [4.235, 8.494, 19.804], [10.234, 7.744, 19.804], [7.984, 9.244, 19.804], [5.735, 10.744, 19.804], [3.485, 12.243, 19.804], [11.734, 9.994, 19.804], [9.484, 11.494, 19.804], [7.234, 12.993, 19.804], [4.985, 4.745, 19.804], [10.984, 13.743, 19.804], [8.734, 5.495, 19.804], [3.11, 4.37, 21.721], [6.86, 5.12, 21.721], [4.61, 6.62, 21.721], [10.609, 5.87, 21.721], [8.359, 7.369, 21.721], [6.11, 8.869, 21.721], [3.86, 10.369, 21.721], [12.109, 8.119, 21.721], [9.859, 9.619, 21.721], [7.609, 11.119, 21.721], [5.36, 12.618, 21.721], [11.359, 11.868, 21.721], [9.109, 13.368, 21.721]]}, "structure_relaxed_by_DFT": {"cell_angstrom": [[9.748, 0.0, 0.0], [0.0, 9.748, 0.0], [0.0, 0.0, 27.221]], "elements": ["Mo", "Mo", "Mo", "Mo", "Mo", "Mo", "Mo", "Mo", "Si", "Si", "Si", "Si", "Mo", "Mo", "Mo", "Mo", "Mo", "Mo", "Mo", "Mo", "Mo", "Mo", "Mo", "Mo", "Si", "Si", "Si", "Si", "Mo", "Mo", "Mo", "Mo", "Mo", "Mo", "Mo", "Mo", "Mo", "Mo", "Mo", "Mo", "Si", "Si", "Si", "Si", "Mo", "Mo", "Mo", "Mo", "Mo", "Mo", "Mo", "Mo", "Mo", "Mo", "Mo", "Mo", "Si", "Si", "Si", "Si", "Mo", "Mo", "Mo", "Mo", "Ir", "Ir", "Ir", "Ir", "Ir", "Ir", "Ir", "Ir", "Ir", "Ir", "Ir", "Ir", "Ir", "Ir", "Ir", "Ir", "Ir", "Ir", "Ir", "Ir", "Ir", "Ir", "Ir", "Ir", "Ir", "Ir", "Ir", "Ir", "Ir", "Ir", "Ir", "Ir", "Ir", "Ir", "Ir", "Ir", "Ir", "Ir", "Ir", "Ir", "Ir", "Ir", "Ir", "Ir", "Ir", "Ir", "Ir", "Ir", "Ir", "Ir", "Ir", "Ir"], "positions_angstrom": [[1.212, 0.063, 13.7], [1.196, 5.055, 13.712], [6.136, -0.236, 13.827], [6.106, 4.886, 13.781], [3.652, 9.964, 13.852], [3.657, 4.81, 13.795], [8.576, 9.653, 13.695], [8.552, 4.691, 13.689], [2.471, 7.463, 13.914], [2.25, 2.544, 13.828], [7.499, 7.19, 13.794], [7.321, 2.254, 13.861], [9.782, 7.317, 12.746], [9.727, 2.409, 12.762], [4.918, 7.305, 12.882], [4.86, 2.406, 12.868], [2.473, 6.119, 11.443], [2.445, 1.239, 11.411], [7.321, 6.062, 11.411], [7.286, 1.185, 11.434], [2.48, 8.543, 11.456], [2.434, 3.668, 11.427], [7.316, 8.491, 11.402], [7.285, 3.611, 11.425], [9.757, -0.003, 11.357], [9.756, 4.868, 11.376], [4.878, -0.009, 11.467], [4.877, 4.867, 11.458], [0.026, 7.308, 10.288], [-0.013, 2.434, 10.295], [4.878, 7.303, 10.354], [4.871, 2.433, 10.351], [1.218, 0.0, 9.016], [1.218, 4.874, 9.016], [6.093, 0.0, 9.016], [6.093, 4.874, 9.016], [3.656, 0.0, 9.016], [3.656, 4.874, 9.016], [8.53, 0.0, 9.016], [8.53, 4.874, 9.016], [2.437, 7.311, 9.016], [2.437, 2.437, 9.016], [7.311, 7.311, 9.016], [7.311, 2.437, 9.016], [9.748, 7.311, 7.788], [9.748, 2.437, 7.788], [4.874, 7.311, 7.788], [4.874, 2.437, 7.788], [2.437, 6.087, 6.641], [2.437, 1.213, 6.641], [7.311, 6.087, 6.641], [7.311, 1.213, 6.641], [2.437, 8.535, 6.641], [2.437, 3.661, 6.641], [7.311, 8.535, 6.641], [7.311, 3.661, 6.641], [9.748, 9.748, 6.46], [9.748, 4.874, 6.46], [4.874, 9.748, 6.46], [4.874, 4.874, 6.46], [0.002, 7.31, 5.5], [0.002, 2.436, 5.5], [4.876, 7.31, 5.5], [4.876, 2.436, 5.5], [12.449, 6.247, 15.919], [6.419, 7.023, 15.826], [4.209, 8.502, 15.869], [10.223, 7.843, 15.538], [7.912, 9.283, 16.035], [5.689, 10.816, 15.938], [3.5, 12.289, 15.767], [11.733, 10.031, 16.042], [9.435, 11.47, 15.622], [7.2, 13.09, 15.902], [4.943, 4.79, 16.069], [10.939, 13.732, 15.97], [8.731, 5.583, 15.991], [3.046, 4.362, 17.842], [6.853, 5.206, 17.842], [4.562, 6.646, 17.854], [10.587, 5.923, 17.81], [8.336, 7.434, 17.819], [6.042, 8.896, 17.829], [3.856, 10.424, 17.833], [12.074, 8.158, 17.83], [9.82, 9.654, 17.838], [7.58, 11.167, 17.819], [5.336, 12.679, 17.851], [11.312, 11.877, 17.821], [9.076, 13.398, 17.802], [12.45, 6.284, 19.747], [6.451, 7.034, 19.747], [4.202, 8.534, 19.747], [10.2, 7.784, 19.747], [7.951, 9.283, 19.747], [5.701, 10.783, 19.747], [3.452, 12.283, 19.747], [11.7, 10.033, 19.747], [9.45, 11.533, 19.747], [7.201, 13.033, 19.747], [4.951, 4.784, 19.747], [10.95, 13.782, 19.747], [8.701, 5.534, 19.747], [3.077, 4.409, 21.664], [6.826, 5.159, 21.664], [4.576, 6.659, 21.664], [10.575, 5.909, 21.664], [8.326, 7.409, 21.664], [6.076, 8.908, 21.664], [3.826, 10.408, 21.664], [12.075, 8.159, 21.664], [9.825, 9.658, 21.664], [7.576, 11.158, 21.664], [5.326, 12.658, 21.664], [11.325, 11.908, 21.664], [9.076, 13.408, 21.664]]}, "notes_on_the_results": {"warnings": ["By PET-MAD's energies of known phases, these two would react, by 0.32 eV an atom. This is their contact before any new phase has grown."]}, "run_times": ["search of a film's placings with PET-MAD (116 atoms): 92 s on 16 vCPUs (AMD EPYC).", "r²SCAN+rVV10 relaxation of a slab, 5 runs (52 to 116 atoms): 72 to 817 s each on 16 vCPUs (AMD EPYC, Intel Xeon)."]}